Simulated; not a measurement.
{"formula": "BaGdCl5", "space_group": "C2/c", "property": "effective masses", "method": {"name": "r²SCAN+rVV10 without spin–orbit coupling or phonons, as the bare bands' conductivity masses, averaged over each edge's carriers at 300 K", "program": "The DFT code and BoltzTraP2 26.3.1", "known_error": "We have no test on magnets or on bands as narrow as its electrons', whose masses depend strongly on the functional, and whose real carriers often hop as small polarons."}, "notes": ["A carrier's mass is the harmonic mean over directions.", "The distance to the next band is the least at one k-point, among the states within 0.1 eV of the edge.", "A density-of-states mass is that of one band with both spins which would hold as many carriers.", "Spin–orbit coupling on its heavy atoms can change the masses markedly.", "The moments are held in their order, which a real crystal may have lost at 300 K. Another order, even of nearly the same energy, can halve or double a heavy mass.", "Values are capped at 50 mₑ. A heavier mass is only rough, and the interpolation's noise can make it far too light.", "Coordinates of k are in the reciprocal axes of the conventional cell.", "The remaining notes are on the crystal's structure and ground state.", "The gap of a halide in r²SCAN+rVV10 is typically 25 to 35% too narrow, by our tests.", "r²SCAN+rVV10 can choose the wrong magnetic order, or give one to a crystal that really has none."], "caution": "Some of these results are doubtful; see the notes after them.", "structure": {"cell": {"a": 5.503, "b": 19.169, "c": 6.802, "beta": 92.89}, "sites": [["Ba", "4e", 0, 0.1721, 0.25], ["Gd", "4e", 0, 0.4224, 0.25], ["Cl", "4e", 0, 0.8711, 0.25], ["Cl", "8f", 0.0074, 0.3108, 0.9959], ["Cl", "8f", 0.2453, 0.4678, 0.598]], "relaxed_in": "r²SCAN+rVV10", "starting_structure": "a calculated one from the Materials Project"}, "values": {"electron_mass_mₑ": "over 50", "electron_masses_by_direction_mₑ": {"at 8° from a": "over 50", "at 8° from the normal to the ab plane": "over 50", "along b": "over 50"}, "electron_density_of_states_mass_mₑ": 36, "effective_density_of_conduction_states_at_300_K_per_cm3": 5.4e+21, "conduction_bottom_at": "zone-boundary point k = (0.5, 0.5, 0)", "distance_to_the_next_conduction_band_of_its_spin_eV": 0.0, "distance_to_the_conduction_bottom_of_the_other_spin_eV": 0.87, "hole_mass_mₑ": 1.4, "hole_masses_by_direction_mₑ": {"at 19° from a": 0.79, "at 19° from the normal to the ab plane": 1.8, "along b": 4.1}, "hole_density_of_states_mass_mₑ": 1.0, "effective_density_of_valence_states_at_300_K_per_cm3": 2.6e+19, "valence_top_at": "Γ", "distance_to_the_next_valence_band_of_its_spin_eV": 0.33, "distance_to_the_valence_top_of_the_other_spin_eV": 0.06}, "ground_state": {"method": "r²SCAN+rVV10", "program": "dft", "energy_above_hull_meV_per_atom": 0, "magnetic_order": "ferromagnetic", "kind_of_order_is_decided_in_this_method": false}, "notes_on_the_results": {"notes": ["Electrons, whose edge lies at the zone-boundary point k = (0.5, 0.5, 0): 170 mₑ at 8° from a, 300 at 8° from the normal to the ab plane and 3100 along b, with a harmonic mean of 310. Their density-of-states mass, that of one band with both spins which would hold as many carriers as all their valleys do, is 36.1 mₑ. At the edge's own wavevector, the next band of its spin lies 0.01 eV higher. Among the states within 0.1 eV of the edge, that vertical distance falls to zero. The other spin's edge lies about 0.87 eV higher.", "HSE06 puts the conduction bottom at Γ, so the electrons' masses may differ from these.", "The conduction bottom is probably gadolinium's empty 4f level, as it chiefly was in 161 of the 162 similar crystals with such heavy electrons whose edges we analysed. The electrons' masses then depend strongly on where that level falls, and in one repeat a second code's was nearly three times as heavy.", "A check of the slopes at some points suggests that the interpolation makes the electrons about 11% too heavy.", "The remaining notes are on the crystal's structure and ground state.", "The magnetic order is undecided, since the lowest states are too close to rank with confidence."]}, "run_times": {"this_property": ["r²SCAN+rVV10 single point with band energies, 6 runs (14 atoms, 144 k-points, spin-polarised): from 14 s (bands at 1 k-point) to 42 s (bands at 232 k-points) on 16 vCPUs (AMD EPYC), summing to 3.0 min.", "BoltzTraP2, band interpolation and Boltzmann transport (14 atoms, 20 bands, 419 irreducible k-points): 7 s on 4 vCPUs (AMD EPYC).", "Together these used 48 vCPU-minutes."]}}